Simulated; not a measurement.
{"formula": "LaCrTeO6", "space_group": "P-31c", "property": "effective masses", "method": {"name": "r²SCAN+U without spin–orbit coupling or phonons, as the bare bands' conductivity masses, averaged over each edge's carriers at 300 K", "program": "The DFT code and BoltzTraP2 26.3.1"}, "notes": ["A carrier's mass is the harmonic mean over directions.", "The distance to the next band is the least at one k-point, among the states within 0.1 eV of the edge.", "The masses are averaged over magnetic domains.", "The moments are held in their order, which a real crystal may have lost at 300 K. Another order, even of nearly the same energy, can halve or double a heavy mass.", "These masses can depend strongly on the U, and with the same U two codes differed by a quarter in one of our tests. Real carriers in such a crystal may hop as small polarons, which are left out.", "The remaining notes are on the crystal's structure and ground state.", "In our tests on oxides, the gap in r²SCAN with a U missed measured ones by 0.5 eV on average, and was about as often too wide as too narrow.", "r²SCAN+U can choose the wrong magnetic order, or give one to a crystal that really has none."], "caution": "Some of these results are doubtful; see the notes after them.", "structure": {"cell": {"a": 5.173, "c": 10.421}, "sites": [["La", "2b", 0, 0, 0], ["Cr", "2c", "1/3", "2/3", 0.25], ["Te", "2d", "2/3", "1/3", 0.25], ["O", "12i", 0.0089, 0.3757, 0.6462]], "relaxed_in": "r²SCAN+U (U = 1 eV on Cr)", "starting_structure": "a calculated one from the Materials Project"}, "values": {"electron_mass_mₑ": 1.4, "electron_masses_by_direction_mₑ": {"in the ab plane": 1.1, "along c": 2.7}, "electron_density_of_states_mass_mₑ": 1.2, "effective_density_of_conduction_states_at_300_K_per_cm3": 3.3e+19, "distance_to_the_next_conduction_band_of_its_spin_eV": 0.07, "hole_mass_mₑ": 9.6, "hole_masses_by_direction_mₑ": {"in the ab plane": 7.5, "along c": 21}, "hole_density_of_states_mass_mₑ": 9.9, "effective_density_of_valence_states_at_300_K_per_cm3": 7.8e+20, "distance_to_the_next_valence_band_of_its_spin_eV": 0.0}, "ground_state": {"method": "r²SCAN+U", "program": "dft", "energy_above_hull_meV_per_atom": 0, "magnetic_order": "antiferromagnetic"}, "notes_on_the_results": {"notes": ["The magnetic cell is twice as large as the crystal's primitive cell. That folds the bands, so the next band can be the same one, brought from another wavevector."], "on_the_method": {"known_error": "We have no test on magnets or on bands as narrow as its holes', whose masses depend strongly on the functional and the U, and whose real carriers often hop as small polarons."}}, "run_times": {"this_property": ["r²SCAN+U single point with band energies, 5 runs (36 atoms, 128 k-points, spin-polarised): from 78 s (bands at 61 k-points) to 7.3 min (bands at 130 k-points) on 16 vCPUs, summing to 26 min.", "BoltzTraP2, band interpolation and Boltzmann transport (36 atoms, 20 bands, 454 irreducible k-points): 10 s on 4 vCPUs (Intel Xeon).", "Together these used 7.0 vCPU-hours."]}}